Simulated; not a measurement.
{"material": "amorphous SiO₂/largely crystalline HfO₂ with an oxide layer of 75% Ge and 25% Al", "family": "dipole layers between amorphous silica and largely crystalline hafnia", "design": {"dopant": "Ge", "codopant": "Al", "share": 25}, "added_cations_1e14_per_cm2": {"Al": 1.81, "Ge": 5.44}, "method": "Learned potentials made this structure. NEP89 quenched the two films, and PET-MAD relaxed them, and then, with every mass set to 25 u, melted the middle of the stack at 5000 K, held it at 3200 K for 4.5 ps, cooled it to 1400 K in 9 ps and then to 100 K, and relaxed it. r²SCAN at 500 eV (PAW, Γ point, dipole correction) then relaxed it for up to 12 steps, towards 0.12 eV/Å. Atoms tagged 0 stayed where the potentials put them, and those tagged 2 moved as one body. The undoped stacks' and crystalline oxides' values were calculated beforehand in the DFT code, with the same PAW files. A threshold shift is the vacuum step of a blank, which is the same stack with a layer of HfO₂, less this stack's.", "check_against_measurements": "This method missed its check: for six elements, differences between mean shifts were 0.32 V off, where 0.25 was allowed and predicting no change gives 0.44. That supports a large change's direction, and not its size. The other quantities are unchecked. Measured with Al alone, in other stacks: +40 mV for each 10¹⁴/cm² (Suarez-Segovia et al., IEEE Electron Device Letters), and +0.12 V for 0.56 nm of its oxide (Zheng et al., IEEE Transactions on Electron Devices, 2022). No measured shift was compared for Ge.", "limits": "There is no silicon channel, gate metal or fixed charge, and the layer was put at the interface by hand. The potentials have no explicit long-range electrostatics. PET-MAD's energies favour large dipoles more than r²SCAN's do, so it probably exaggerates differences between layers. The slab's free faces can set its gap. The melt's height is fixed by an assumed volume for each oxide, which the added thickness mostly repeats.", "note": "This is one small glass. Its step scatters from glass to glass by 0.6 to 1.2 V, depending on the layer, so only the mean of many is a prediction. A state's shares are as the DFT code divides it among the atoms, and another division would give other shares.", "zero_of_the_shifts": "The blank only adds HfO₂ to HfO₂, which should shift nothing, yet its vacuum step lies 0.26 ± 0.05 V from that of the stack with no layer, for an unknown cause. So the zero of these shifts is unsure by about that much, and those from the blank were mostly more negative than the measured ones.", "threshold_shift_of_all_cells_V": {"mean": 0.017, "standard_error": 0.077, "cells": 126, "mean_from_the_stack_with_no_layer": 0.277}, "r2SCAN": {"vacuum_step_hafnia_less_silica_eV": -1.747, "slab_gap_eV": 4.031, "highest_filled_state_shares": {"O": 0.95, "Si": 0.01, "Hf": 0.02, "Al": 0.01, "Ge": 0.01}, "lowest_empty_state_shares": {"O": 0.39, "Si": 0.0, "Hf": 0.61, "Al": 0.0, "Ge": 0.0}, "threshold_shift_V": 0.973, "largest_force_left_eV_per_angstrom": 0.11, "dopants": {"Al": {"effective_coordination_number": 3.87, "oxygen_bond_angstrom": 1.752, "share_of_its_oxygens_on_Si": 0.5, "share_of_its_oxygens_on_Hf": 0.25}, "Ge": {"effective_coordination_number": 4.18, "oxygen_bond_angstrom": 1.768, "share_of_its_oxygens_on_Si": 0.14, "share_of_its_oxygens_on_Hf": 0.64}}, "Si_O_Si_bridges": 44, "oxygens_on_one_Si": 8, "O_O_bonds": 0}, "structure_from_the_learned_potentials": {"cell_angstrom": [10.5, 10.5, 29.0], "elements": "O O O O O O Si O O O O Si O Si O O O O O O Si Si O O O Si O O Si Si O O Si O O O Si Si O O O Si O Si O Si O O O O O Si Si Si O O Si Si O Si O Si O Si O O O Si O O O Si O O O Hf O O O Hf Hf Hf O O O Hf Hf O O O O O O O O O O O Hf O O Hf O Hf O Hf O O Hf Hf O O Hf O O Hf Hf Hf O O O O O Hf Hf Hf O O O O O O Hf O O O Hf Hf O O Hf Hf O O O Al O O O Ge O O Ge Ge O O O Ge Ge O O O O Al Ge O O", "tags": "10001101011011010100010001101011110100110100101110011000110110110010001012112222121121221212222111111221211221212112211222212111121221121112221211111111111111111111111", "positions_angstrom": [[0.595, 6.801, 12.57], [0.661, 9.747, 8.179], [6.392, 0.08, 5.914], [7.056, 6.276, 7.804], [9.155, 1.153, 11.8], [6.562, 4.447, 9.648], [3.548, 4.322, 8.426], [9.756, 8.085, 15.03], [1.014, 5.761, 5.556], [2.281, 8.768, 10.374], [7.833, 0.405, 16.759], [2.032, 4.522, 5.855], [4.097, 7.04, 11.413], [6.395, 9.447, 9.931], [0.21, 8.219, 6.061], [8.602, 2.102, 9.46], [8.786, 9.761, 6.904], [3.554, 5.376, 9.612], [6.623, 9.384, 8.329], [3.448, 2.837, 9.074], [7.683, 5.137, 8.735], [3.697, 8.621, 11.224], [4.848, 4.446, 7.457], [6.923, 8.059, 5.979], [3.56, 4.6, 5.204], [10.204, 6.39, 9.542], [4.934, 4.428, 11.673], [0.083, 6.417, 7.968], [1.669, 10.012, 9.477], [8.781, 2.547, 7.929], [7.09, 8.115, 10.586], [2.526, 5.035, 12.106], [0.131, 8.23, 16.308], [3.693, 9.254, 12.699], [0.452, 0.403, 5.801], [0.125, 4.153, 12.717], [10.4, 6.648, 6.358], [6.131, 1.59, 6.482], [0.664, 5.384, 10.367], [8.632, 7.71, 12.626], [1.228, 3.154, 5.406], [0.954, 5.327, 11.974], [7.602, 1.926, 7.041], [0.953, 1.858, 6.367], [10.146, 7.818, 10.355], [5.069, 4.354, 5.85], [8.72, 5.818, 9.746], [4.847, 9.312, 10.313], [7.179, 2.894, 11.582], [2.431, 1.623, 6.977], [10.278, 2.245, 7.422], [0.143, 0.538, 11.942], [7.937, 1.622, 10.86], [3.51, 1.493, 8.169], [5.62, 2.829, 5.53], [5.017, 1.381, 7.635], [7.104, 7.332, 11.998], [6.492, 4.338, 11.272], [8.871, 6.285, 5.871], [3.786, 5.473, 11.21], [0.875, 0.509, 10.484], [7.275, 6.494, 6.213], [6.164, 7.99, 13.124], [10.174, 7.987, 11.985], [2.263, 4.556, 7.467], [8.531, 4.134, 7.797], [6.972, 0.348, 10.546], [10.399, 9.663, 6.734], [6.222, 5.468, 5.458], [3.064, 0.186, 8.978], [0.074, 9.475, 12.412], [7.186, 9.444, 6.794], [8.029, 10.038, 14.073], [4.085, 10.252, 23.784], [4.04, 9.27, 20.021], [9.588, 8.069, 19.588], [9.322, 2.605, 21.783], [7.582, 7.812, 23.739], [7.587, 10.254, 23.787], [5.833, 3.853, 23.367], [5.641, 2.899, 19.649], [7.584, 1.194, 22.262], [4.093, 2.786, 16.182], [5.8, 4.158, 18.037], [4.083, 2.559, 23.734], [0.359, 0.367, 18.366], [4.088, 6.439, 22.261], [9.335, 0.075, 21.973], [4.258, 7.789, 15.249], [4.082, 5.002, 23.792], [3.436, 8.748, 17.689], [2.328, 2.599, 21.782], [0.588, 4.999, 23.796], [9.33, 7.853, 21.781], [5.837, 0.076, 21.97], [7.4, 4.009, 20.038], [0.079, 4.819, 16.529], [2.099, 3.827, 17.79], [2.384, 2.736, 19.622], [7.634, 7.004, 19.939], [0.779, 3.998, 19.909], [5.837, 9.104, 23.359], [5.83, 2.602, 21.779], [5.701, 6.5, 15.904], [7.583, 5.004, 23.796], [9.398, 3.106, 19.794], [7.108, 5.709, 11.928], [0.578, 2.557, 23.737], [9.332, 3.854, 23.371], [5.666, 7.865, 19.66], [5.836, 5.323, 21.977], [1.972, 3.649, 14.738], [7.584, 6.442, 22.267], [4.104, 6.718, 20.156], [5.414, 10.165, 15.06], [2.338, 9.101, 23.359], [0.588, 6.436, 22.264], [4.192, 0.084, 18.493], [0.62, 6.747, 20.122], [2.344, 7.848, 21.775], [7.577, 2.561, 23.739], [4.092, 7.81, 23.732], [9.336, 5.327, 21.984], [2.479, 7.972, 19.662], [4.084, 1.19, 22.259], [0.746, 5.374, 18.35], [8.938, 9.892, 18.931], [6.172, 9.595, 18.723], [4.137, 1.362, 20.113], [0.593, 7.807, 23.731], [5.978, 4.783, 15.085], [2.336, 5.321, 21.974], [9.335, 9.106, 23.364], [9.321, 4.978, 18.884], [7.244, 7.473, 15.459], [0.586, 10.248, 23.79], [7.39, 5.288, 18.502], [6.03, 3.181, 16.159], [3.949, 3.853, 19.908], [2.333, 0.073, 21.97], [0.584, 1.189, 22.264], [2.334, 3.853, 23.367], [0.428, 1.507, 20.149], [5.837, 7.852, 21.775], [6.005, 6.78, 17.92], [4.846, 8.928, 13.962], [7.954, 3.943, 16.882], [0.953, 1.458, 13.01], [7.646, 1.483, 19.864], [9.578, 3.413, 16.488], [6.854, 2.055, 14.814], [9.843, 2.536, 15.013], [2.984, 7.385, 16.548], [7.398, 0.347, 18.452], [0.418, 9.754, 16.772], [9.866, 2.27, 17.896], [0.835, 9.247, 19.554], [2.871, 3.987, 16.199], [7.005, 0.375, 15.144], [3.581, 5.641, 16.19], [5.742, 1.478, 18.048], [2.339, 1.012, 18.296], [1.504, 7.572, 15.738], [8.235, 8.354, 14.359], [0.632, 2.942, 13.885], [10.07, 7.411, 17.702], [2.268, 6.67, 18.125]]}, "structure_after_r2SCAN": {"cell_angstrom": [10.5, 10.5, 29.0], "elements": "O O O O O O Si O O O O Si O Si O O O O O O Si Si O O O Si O O Si Si O O Si O O O Si Si O O O Si O Si O Si O O O O O Si Si Si O O Si Si O Si O Si O Si O O O Si O O O Si O O O Hf O O O Hf Hf Hf O O O Hf Hf O O O O O O O O O O O Hf O O Hf O Hf O Hf O O Hf Hf O O Hf O O Hf Hf Hf O O O O O Hf Hf Hf O O O O O O Hf O O O Hf Hf O O Hf Hf O O O Al O O O Ge O O Ge Ge O O O Ge Ge O O O O Al Ge O O", "tags": "10001101011011010100010001101011110100110100101110011000110110110010001012112222121121221212222111111221211221212112211222212111121221121112221211111111111111111111111", "positions_angstrom": [[0.647, 6.754, 12.533], [0.661, 9.747, 8.179], [6.392, 0.08, 5.914], [7.056, 6.276, 7.804], [9.192, 1.144, 11.806], [6.568, 4.416, 9.629], [3.548, 4.322, 8.426], [9.829, 7.844, 14.948], [1.014, 5.761, 5.556], [2.317, 8.752, 10.372], [8.054, 0.158, 16.663], [2.032, 4.522, 5.855], [4.124, 7.017, 11.416], [6.421, 9.418, 9.928], [0.21, 8.219, 6.061], [8.613, 2.084, 9.457], [8.786, 9.761, 6.904], [3.565, 5.388, 9.601], [6.623, 9.384, 8.329], [3.448, 2.837, 9.074], [7.683, 5.137, 8.735], [3.731, 8.601, 11.227], [4.848, 4.446, 7.457], [6.923, 8.059, 5.979], [3.56, 4.6, 5.204], [10.218, 6.349, 9.533], [4.943, 4.393, 11.648], [0.083, 6.417, 7.968], [1.686, 9.98, 9.46], [8.781, 2.547, 7.929], [7.115, 8.064, 10.534], [2.553, 4.995, 12.084], [0.252, 7.985, 16.192], [3.753, 9.217, 12.71], [0.452, 0.403, 5.801], [0.18, 4.096, 12.71], [10.4, 6.648, 6.358], [6.131, 1.59, 6.482], [0.66, 5.319, 10.349], [8.687, 7.6, 12.546], [1.228, 3.154, 5.406], [0.984, 5.275, 11.949], [7.602, 1.926, 7.041], [0.953, 1.858, 6.367], [10.203, 7.786, 10.321], [5.069, 4.354, 5.85], [8.722, 5.812, 9.75], [4.876, 9.298, 10.318], [7.178, 2.843, 11.566], [2.431, 1.623, 6.977], [10.278, 2.245, 7.422], [0.161, 0.479, 11.906], [7.968, 1.587, 10.857], [3.51, 1.493, 8.169], [5.62, 2.829, 5.53], [5.017, 1.381, 7.635], [7.15, 7.267, 11.933], [6.498, 4.285, 11.249], [8.871, 6.285, 5.871], [3.809, 5.455, 11.197], [0.851, 0.455, 10.442], [7.275, 6.494, 6.213], [6.234, 7.923, 13.071], [10.224, 7.934, 11.947], [2.263, 4.556, 7.467], [8.531, 4.134, 7.797], [7.028, 0.293, 10.558], [10.399, 9.663, 6.734], [6.222, 5.468, 5.458], [3.064, 0.186, 8.978], [0.086, 9.424, 12.393], [7.186, 9.444, 6.794], [8.132, 9.857, 13.991], [4.293, 10.016, 23.653], [4.231, 9.044, 19.869], [9.778, 7.844, 19.472], [9.53, 2.369, 21.652], [7.79, 7.576, 23.608], [7.795, 10.018, 23.656], [6.041, 3.617, 23.236], [5.836, 2.661, 19.519], [7.792, 0.958, 22.131], [4.256, 2.576, 16.058], [5.966, 3.942, 17.929], [4.291, 2.323, 23.603], [0.567, 0.132, 18.24], [4.296, 6.203, 22.13], [9.543, -0.161, 21.842], [4.356, 7.595, 15.132], [4.29, 4.766, 23.661], [3.589, 8.535, 17.553], [2.536, 2.363, 21.65], [0.796, 4.763, 23.666], [9.538, 7.617, 21.65], [6.045, -0.16, 21.838], [7.593, 3.771, 19.909], [0.251, 4.599, 16.422], [2.281, 3.608, 17.674], [2.577, 2.506, 19.494], [7.833, 6.773, 19.821], [0.972, 3.767, 19.798], [6.045, 8.868, 23.228], [6.038, 2.366, 21.648], [5.804, 6.312, 15.802], [7.791, 4.768, 23.665], [9.594, 2.883, 19.678], [7.125, 5.649, 11.897], [0.786, 2.321, 23.606], [9.54, 3.618, 23.24], [5.862, 7.639, 19.532], [6.044, 5.087, 21.846], [2.139, 3.444, 14.618], [7.792, 6.206, 22.136], [4.298, 6.498, 20.024], [5.539, 9.983, 15.111], [2.546, 8.865, 23.228], [0.796, 6.2, 22.133], [4.387, -0.142, 18.331], [0.818, 6.519, 19.998], [2.552, 7.612, 21.644], [7.785, 2.324, 23.608], [4.3, 7.574, 23.601], [9.544, 5.091, 21.853], [2.674, 7.749, 19.531], [4.292, 0.954, 22.128], [0.924, 5.143, 18.24], [9.128, 9.666, 18.844], [6.364, 9.378, 18.625], [4.341, 1.121, 19.972], [0.801, 7.571, 23.6], [6.151, 4.613, 14.978], [2.544, 5.085, 21.843], [9.543, 8.869, 23.233], [9.507, 4.742, 18.766], [7.316, 7.335, 15.395], [0.794, 10.012, 23.659], [7.575, 5.058, 18.385], [6.182, 3.009, 16.041], [4.143, 3.612, 19.796], [2.541, -0.163, 21.84], [0.792, 0.953, 22.133], [2.542, 3.616, 23.236], [0.631, 1.273, 20.021], [6.045, 7.615, 21.644], [6.178, 6.548, 17.813], [4.929, 8.823, 13.936], [8.118, 3.742, 16.774], [1.067, 1.374, 12.908], [7.836, 1.246, 19.76], [9.737, 3.202, 16.395], [7.017, 1.85, 14.738], [9.977, 2.35, 14.91], [3.101, 7.172, 16.414], [7.601, 0.116, 18.347], [0.565, 9.506, 16.658], [10.035, 2.041, 17.781], [1.027, 9.017, 19.422], [3.032, 3.774, 16.076], [7.145, 0.18, 15.105], [3.717, 5.43, 16.056], [5.954, 1.255, 17.911], [2.529, 0.791, 18.16], [1.615, 7.327, 15.605], [8.319, 8.179, 14.29], [0.743, 2.836, 13.794], [10.219, 7.173, 17.592], [2.425, 6.463, 17.99]]}, "run_times": ["melt and quench of 2 cells with the learned potential PET-MAD, 64 runs (167 atoms): 1,915 to 5,042 s each on 4 vCPUs (AMD EPYC, Intel Xeon).", "r²SCAN relaxation, 128 runs (167 atoms): 102 to 1,306 s each on 16 vCPUs (AMD EPYC, Intel Xeon).", "HSE06 single point, 4 runs (167 atoms): 376 to 426 s each on 16 vCPUs (AMD EPYC)."]}